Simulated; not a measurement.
{"formula": "K4Nb6O17", "space_group": "Pnma", "property": "the electronic and static permittivities, Born charges and optical vibrations at Γ", "method": {"name": "the dielectric response, starting from the crystal as relaxed in B3LYP", "program": "our DFT code", "run_in": "B3LYP", "by_quantity": ["birefringence: B3LYP, of the electrons alone, at long wavelengths; in size", "refractive index: B3LYP, of the electrons alone, at long wavelengths"], "in_general": "Perturbation theory gives the electronic permittivity and, except in most magnets, the Born charges. Where it can't take the ground state's functional, another stands in. Harmonic vibrations give the ions' part. Against measurements, r²SCAN's electronic permittivity was typically 5% off (HSE06's 2%), at worst 31% high or 66% low, and the top frequency 3%. Across 120 crystals, r²SCAN's static permittivity was typically 4% off below 20, and 21% above. Our DFT code gives the electrons' response and force constants. A repeat uses VASP. Our own scripts take slopes where runs give only forces or Berry phases, impose symmetry and sum rules, find the modes, and apply Gonze and Lee's formulas.", "caveats": ["Those differ slightly, which adds to the error of any difference between the runs, and can by itself fail a check."]}, "caution": "Some of these results are doubtful; see the notes after them.", "structure": {"cell": {"a": 33.736, "b": 7.851, "c": 6.554}, "sites": [["K", "4c", 0.0182, 0.25, 0.2291], ["K", "4c", 0.0813, 0.25, 0.6674], ["K", "4c", 0.2185, 0.25, 0.3209], ["K", "4c", 0.2808, 0.25, 0.8244], ["Nb", "4c", 0.4056, 0.25, 0.3483], ["Nb", "4c", 0.4504, 0.25, 0.806], ["Nb", "8d", 0.1258, 0.0074, 0.224], ["Nb", "8d", 0.1735, 0.0026, 0.7776], ["O", "4c", 0.0016, 0.25, 0.6367], ["O", "4c", 0.1198, 0.25, 0.2015], ["O", "4c", 0.1681, 0.25, 0.7597], ["O", "4c", 0.3436, 0.25, 0.2695], ["O", "4c", 0.3809, 0.25, 0.6846], ["O", "4c", 0.4297, 0.25, 0.0989], ["O", "4c", 0.4539, 0.25, 0.5036], ["O", "8d", 0.0689, 0.5125, 0.2972], ["O", "8d", 0.1084, 0.5137, 0.8984], ["O", "8d", 0.1488, 0.0026, 0.4791], ["O", "8d", 0.1778, 0.5005, 0.0746], ["O", "8d", 0.2235, 0.5232, 0.6997]], "relaxed_in": "B3LYP", "starting_structure": "a measured one from the Crystallography Open Database"}, "values": {"electronic_permittivity": 3.51, "static_permittivity": null, "refractive_index": 1.872, "birefringence": 0.169, "lowest_optical_vibration_at_Γ_in_cm⁻¹": null, "highest_vibration_at_Γ_without_the_longitudinal_shift_in_cm⁻¹": null, "highest_vibration_at_Γ_with_the_longitudinal_shift_in_cm⁻¹": null}, "notes_on_the_results": {"notes": ["Our DFT code calculated the response to a field by perturbation theory in B3LYP, for the relaxed crystal. The field's k-mesh was a little too coarse. So the response is corrected by two thirds of the change that r²SCAN shows from that mesh to a converged one, since HSE06's electronic permittivity changed by about that share in our tests. Uncorrected, its mean is 3.48.", "Electronic permittivity ε∞, with the ions held: 3.10 along a, 3.72 along b and 3.70 along c, with a mean of 3.51. Well below the gap and above the vibrations, the mean gives a refractive index of 1.872, and the birefringence is 0.169.", "Born charges in e, as means over directions, with their range over an element's sites: K +1.28 to +1.29, Nb +5.01 to +6.39, O −3.12 to −1.85.", "The run for the vibrations at Γ was stopped at our time limit, so neither they nor the static permittivity are given."], "on_the_method": {"caveats": ["Our DFT code calculated the response to a field by perturbation theory in B3LYP, for the relaxed crystal. The field's k-mesh was a little too coarse. So the response is corrected by two thirds of the change that r²SCAN shows from that mesh to a converged one, since HSE06's electronic permittivity changed by about that share in our tests."]}}, "run_times": {"this_calculation": ["Our DFT code, B3LYP DFPT Γ-point phonons with their ground state, unfinished (108 atoms, 9 k-points): 18 h on 32 vCPUs (Intel Xeon).", "Our DFT code, B3LYP single point (108 atoms, 4 k-points): 2.4 min on 16 vCPUs (AMD EPYC).", "Our DFT code, B3LYP DFPT permittivity and Born charges with their ground state (108 atoms, 4 k-points): 47 min on 32 vCPUs (AMD EPYC).", "Our DFT code, r²SCAN DFPT permittivity and Born charges with their ground state (108 atoms, 4 k-points): 30 min on 16 vCPUs (Intel Xeon).", "Our DFT code, r²SCAN DFPT permittivity and Born charges with their ground state (108 atoms, 12 k-points, further k-points of its own for the field's response): 5.7 min on 16 vCPUs (Intel Xeon).", "Together these used 603 vCPU-hours."]}}